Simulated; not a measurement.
{"molecule": "N2O", "what": "The cross section and rate for the ionisation of nitrous oxide by electrons, with its polarisability, in the gas", "formula": "N2O", "smiles": "[N-]=[N+]=O", "about": "Each species is calculated as one molecule in vacuum, in its lowest form found. Molecules are chosen to fill series, and some have never been made.", "method": {"structure": "The lowest form found of the neutral, a singlet, from starts that the learned potential OrbMol-v2 proposed. It was relaxed in ωB97X-D3(BJ), in PySCF.", "cross_section": "The binary-encounter-Bethe (BEB) model of Kim and Rudd (Phys. Rev. A 50, 3954), a formula with no fitted constant, on the binding and kinetic energies of Hartree–Fock orbitals from PySCF 2.15.1. Those are in def2-TZVP. The level with the largest share (99%) of the orbital that ωB97X-D3(BJ)'s ion lacks is moved to ωB97M-V's vertical ionisation energy, as is any that lies above that, and the others keep Hartree–Fock's energies, which are often too deep. The rates depend strongly on those levels, so they're rougher than the peak. It's the total over all the ions that a collision gives, but leaves out excitation followed by autoionisation. Orbitals of like energies are listed together.", "on_G₀W₀'s_levels": "The same sum, on ωB97X-D3(BJ)'s orbitals in that basis, with their binding energies from PySCF's G₀W₀ (density-fitted, by analytic continuation), and with no level moved. Each estimates a band of the photoelectron spectrum, without spin–orbit coupling, though beyond about 20 eV a real band often breaks up into satellites. Levels that DFT puts deeper than 40 eV only keep DFT's energies, and are marked so. A level's make-up is Löwdin's, in the free atoms' orbitals.", "dipole_and_polarisability": "ωB97M-V without its VV10 term, in PySCF, with all electrons in x2c-TZVPPall and diffuse functions. The polarisability is the electronic part alone, from the dipole in small static fields."}, "checks_against_measurements": ["On 13 measured peak cross sections of main-group molecules (etchants, CO2 and halides of Si, Ga, Ge and Sn), BEB on Hartree–Fock's levels is off by a mean of 1.54 Å² (20.6%), and it misses the limits that were set beforehand (20% in values, 50% in their differences, and 85% of those with the right sign). Its mean signed error is -9.8%, and its largest is 3.71 Å². Its differences between related molecules are 38% off, and 10 of the 11 that are clearly not zero have the right sign. On those 13, BEB on G₀W₀'s levels is off by 22.7%, and misses the limits too. On 7 more (alcohols, oxides of nitrogen and C2H2), which are too few to judge, the two are off by 12.5% and 20.6%, or 16.1% and 19.5% with a rough value for SiMe4.", "The rates, and the cross sections away from the peak, aren't checked.", "On 240 measured photoelectron bands up to 20 eV, of 50 small closed-shell molecules with no metal (matched in order), G₀W₀ is off by a mean of 0.24 eV (1.6%) and at most 1.0 eV, which passes the limit of 3% that was set beforehand. On 58 measured first bands of closed shells, many with heavy atoms, G₀W₀ is off by a mean of 0.15 eV (1.3%) and at most 0.5 eV, which passes the limit of 3% that was set beforehand. Radicals' aren't checked.", "On 16 measured polarisabilities (of hydrides, halides, three metallocenes and OsO4), ωB97M-V is off by a mean of 0.31 Å³ (3.6%), which passes the limit of 6% that was set beforehand, as do its trends. Its mean signed error is -2.2%, and its largest is 0.93 Å³. Its differences between related molecules are 11% off, and 23 of the 23 that are clearly not zero have the right sign."], "vertical_ionisation_energy_eV": {"ωB97M-V": 12.79, "PBE0-D3(BJ)": 12.84, "r²SCAN-D4": 12.84, "B2GP-PLYP-D3(BJ)": 13.1, "CCSD(T)": 12.94}, "Hartree–Fock_orbitals_[binding_eV,kinetic_eV,electrons]": [[13.4, 58.9, 4, "moved to the ionisation energy"], [19.0, 60.3, 2], [20.9, 49.1, 4], [22.6, 77.0, 2], [38.9, 72.1, 2], [44.0, 72.0, 2], [429.1, 602.0, 4], [562.0, 794.5, 2]], "BEB_cross_section_Å²": {"15 eV": 0.225, "20 eV": 0.726, "30 eV": 1.94, "50 eV": 3.25, "70 eV": 3.77, "100 eV": 3.96, "200 eV": 3.49, "500 eV": 2.22, "1000 eV": 1.39}, "its_peak": {"eV": 101, "Å²": 3.96}, "BEB_rate_coefficient_for_Maxwellian_electrons_m³_per_s": {"kT = 2 eV": {"value": 2.7e-17, "with_the_methods'_highest_and_lowest_ionisation_energies": [2.2e-17, 2.7e-17]}, "kT = 3 eV": {"value": 3.2e-16, "with_the_methods'_highest_and_lowest_ionisation_energies": [2.8e-16, 3.2e-16]}, "kT = 5 eV": {"value": 2.8e-15, "with_the_methods'_highest_and_lowest_ionisation_energies": [2.6e-15, 2.8e-15]}, "kT = 10 eV": {"value": 1.9e-14, "with_the_methods'_highest_and_lowest_ionisation_energies": [1.8e-14, 1.9e-14]}}, "on_G₀W₀'s_levels": {"G₀W₀_levels_[binding_eV,kinetic_eV,electrons,make-up]": [[12.9, 61.4, 4, "59% O 2p, 39% N 2p"], [16.7, 60.8, 2, "50% N 2p, 40% N 2s"], [19.2, 50.0, 4, "72% N 2p, 24% O 2p"], [20.2, 79.0, 2, "46% O 2p, 36% O 2s"], [33.4, 73.3, 2, "53% N 2p, 28% N 2s"], [38.3, 73.6, 2, "48% N 2s, 33% O 2s"], [396.7, 601.3, 4, "100% N 1s", "DFT's"], [525.5, 793.8, 2, "100% O 1s", "DFT's"]], "BEB_cross_section_Å²": {"15 eV": 0.206, "20 eV": 0.789, "30 eV": 2.17, "50 eV": 3.6, "70 eV": 4.14, "100 eV": 4.32, "200 eV": 3.78, "500 eV": 2.4, "1000 eV": 1.5}, "its_peak": {"eV": 99, "Å²": 4.32}, "BEB_rate_coefficient_for_Maxwellian_electrons_m³_per_s": {"kT = 2 eV": 2.6e-17, "kT = 3 eV": 3.3e-16, "kT = 5 eV": 3e-15, "kT = 10 eV": 2.1e-14}, "agreement": "Its first level, at 12.88 eV, is 1% above ωB97M-V's vertical ionisation energy. Its peak is 9% above that on Hartree–Fock's levels, and its rate at kT = 3 eV is 3% above theirs."}, "in_ωB97M-V": {"dipole_moment_D": 0.18, "mean_polarisability_Å³": 2.88}, "atoms_in_ωB97X-D3(BJ)_Å": "N 0.000 0.000 0.000; N -1.116 0.001 -0.013; O -2.297 0.002 -0.026", "run_times": ["ωB97X-D3(BJ) relaxations of a neutral species, with its vibrations, and its single points in four functionals and with spin–orbit coupling, and its ions at that structure, its Hartree–Fock orbitals and its dipole in small fields, in PySCF (3 atoms): 51 s on 4 vCPUs (AMD EPYC).", "ωB97X-D3(BJ) single points of a neutral and its cation, with the neutral's Hartree–Fock orbitals and G0W0 levels, in PySCF (3 atoms): 12 s on 4 vCPUs (AMD EPYC)."]}